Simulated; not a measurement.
{"material": "amorphous SiO₂/largely crystalline HfO₂ with an oxide layer of 75% Yb and 25% Be", "family": "dipole layers between amorphous silica and largely crystalline hafnia", "design": {"dopant": "Be", "codopant": "Yb", "share": 75}, "added_cations_1e14_per_cm2": {"Be": 1.81, "Yb": 5.44}, "method": "Learned potentials made this structure. NEP89 quenched the two films, and PET-MAD relaxed them, and then, with every mass set to 25 u, melted the middle of the stack at 5000 K, held it at 3200 K for 4.5 ps, cooled it to 1400 K in 9 ps and then to 100 K, and relaxed it. r²SCAN in VASP at 420 eV (PAW, Γ point, dipole correction) then relaxed it for up to 12 steps, towards 0.12 eV/Å. Atoms tagged 0 stayed where the potentials put them, and those tagged 2 moved as one body. A threshold shift is the vacuum step of a blank, which is the same stack with a layer of HfO₂, less this stack's. The learned potential is poor for open 4f shells, so it melted Lu in place of Yb, and only the DFT relaxation tells the two apart. There Yb is trivalent, with its 4f electrons held in the core, so their levels are left out of the gap. Our DFT code has no PAW file of Eu, Gd or Yb with 4f in the core, so VASP calculated these cells. The undoped ones are our DFT code's.", "check_against_measurements": "This method missed its check: for six elements, differences between mean shifts were 0.32 V off, where 0.25 was allowed and predicting no change gives 0.44. That supports a large change's direction, and not its size. The other quantities are unchecked. No measured shift was compared for Be. No measured shift was compared for Yb.", "limits": "There is no silicon channel, gate metal or fixed charge, and the layer was put at the interface by hand. The potentials have no explicit long-range electrostatics. PET-MAD's energies favour large dipoles more than r²SCAN's do, so it probably exaggerates differences between layers. The slab's free faces can set its gap. The melt's height is fixed by an assumed volume for each oxide, which the added thickness mostly repeats.", "note": "This is one small glass. Its step scatters from glass to glass by 0.6 to 1.2 V, depending on the layer, so only the mean of many is a prediction. A state's shares are of its weight inside VASP's PAW spheres, and another division would give other shares.", "zero_of_the_shifts": "The blank only adds HfO₂ to HfO₂, which should shift nothing, yet its vacuum step lies 0.26 ± 0.05 V from that of the stack with no layer, for an unknown cause. So the zero of these shifts is unsure by about that much, and those from the blank were mostly more negative than the measured ones.", "threshold_shift_of_all_cells_V": {"mean": -0.31, "standard_error": 0.082, "cells": 125, "mean_from_the_stack_with_no_layer": -0.051}, "r2SCAN": {"vacuum_step_hafnia_less_silica_eV": -1.55, "slab_gap_eV": 4.38, "highest_filled_state_shares": {"Si": 0.0, "O": 0.86, "Hf": 0.05, "Be": 0.0, "Yb": 0.09}, "lowest_empty_state_shares": {"Si": 0.0, "O": 0.13, "Hf": 0.85, "Be": 0.0, "Yb": 0.01}, "threshold_shift_V": -0.051, "largest_force_left_eV_per_angstrom": 0.115, "dopants": {"Be": {"effective_coordination_number": 3.88, "oxygen_bond_angstrom": 1.638, "share_of_its_oxygens_on_Si": 0.38, "share_of_its_oxygens_on_Hf": 0.75}, "Yb": {"effective_coordination_number": 5.18, "oxygen_bond_angstrom": 2.189, "share_of_its_oxygens_on_Si": 0.3, "share_of_its_oxygens_on_Hf": 0.81}}, "Si_O_Si_bridges": 43, "oxygens_on_one_Si": 11, "O_O_bonds": 0}, "structure_from_the_learned_potentials": {"cell_angstrom": [10.5, 10.5, 28.0], "elements": "Si Si Si Si O Si O O O O O O O O Si O Si O O O O Si Si O Si O Si Si O Si O Si O O Si O O Si Si O Si O O O Si O Si O O O O O O O O Si O O O Si O O O O O O Si O O O Si O O O O Hf Hf Hf O O Hf O Hf O Hf O O Hf O O Hf Hf O O Hf Hf O O Hf Hf O O O O Hf O O Hf O Hf O O Hf O O O O O O O Hf O O O O Hf Hf O O O O O Hf Hf O O O O O O O O Hf Hf O Be O Yb O O O Be Yb Yb O O O O Yb Yb Yb O O", "tags": "1011010101001010100110011001000000101001000111001101111100101101010111101222222221111221111221211111112211122121212122121112112122111222121222221111111111111111111", "positions_angstrom": [[6.355, 9.28, 10.868], [0.029, 0.477, 5.996], [3.708, 2.966, 11.899], [1.521, 0.611, 9.681], [0.359, 4.674, 5.357], [9.268, 1.691, 10.086], [9.82, 3.483, 7.379], [8.748, 0.167, 9.589], [0.684, 6.24, 7.566], [5.23, 8.534, 11.704], [0.181, 1.954, 5.344], [3.672, 9.9, 7.648], [0.478, 5.048, 9.965], [10.15, 7.222, 5.368], [4.377, 4.101, 9.229], [7.643, 7.976, 5.446], [10.305, 6.139, 8.954], [6.54, 6.491, 7.244], [8.519, 3.264, 5.076], [5.739, 10.131, 9.616], [2.046, 6.157, 11.728], [5.299, 6.483, 8.255], [2.772, 0.63, 7.046], [2.204, 3.564, 11.595], [8.965, 7.892, 11.091], [7.267, 3.893, 7.298], [9.726, 9.904, 8.517], [8.547, 0.116, 12.333], [4.418, 3.445, 7.747], [9.18, 8.419, 5.872], [9.658, 9.838, 5.196], [4.358, 3.107, 6.177], [4.987, 6.878, 5.165], [2.139, 1.494, 8.275], [7.852, 6.274, 13.519], [1.559, 10.446, 6.204], [3.429, 6.55, 13.994], [0.732, 6.16, 5.936], [6.57, 6.749, 5.655], [4.861, 7.912, 8.966], [3.713, 6.039, 5.828], [9.44, 8.628, 7.491], [3.912, 6.239, 7.432], [4.581, 3.105, 10.507], [4.345, 9.481, 9.058], [2.977, 4.871, 9.51], [8.556, 4.02, 8.253], [9.779, 0.637, 7.44], [3.658, 1.431, 12.355], [4.371, 3.835, 13.13], [2.232, 6.563, 5.435], [9.532, 9.281, 11.904], [5.519, 5.273, 9.304], [8.674, 6.739, 12.175], [8.459, 2.986, 9.519], [1.904, 4.895, 10.703], [7.074, 5.351, 5.005], [8.817, 5.601, 8.576], [8.984, 1.538, 11.692], [9.993, 3.36, 5.767], [8.747, 0.193, 13.909], [1.484, 0.308, 11.427], [3.708, 4.437, 5.48], [0.72, 9.773, 9.131], [3.584, 1.677, 6.088], [8.171, 4.679, 13.765], [7.146, 3.866, 5.673], [0.34, 1.798, 9.844], [3.212, 10.171, 10.076], [10.033, 7.441, 9.951], [1.942, 6.519, 13.306], [5.812, 2.971, 5.443], [5.698, 1.281, 14.231], [0.685, 6.568, 22.942], [7.689, 6.568, 22.935], [4.188, 10.449, 21.465], [5.938, 2.613, 22.565], [7.688, 10.451, 21.466], [5.938, 4.084, 21.172], [9.44, 6.612, 20.979], [9.437, 2.613, 22.572], [3.252, 5.21, 16.912], [2.794, 9.337, 17.934], [4.365, 2.654, 18.518], [9.36, 10.161, 18.434], [5.939, 6.612, 20.979], [9.439, 4.084, 21.181], [5.219, 4.289, 17.645], [1.604, 7.732, 17.712], [4.391, 5.354, 19.273], [1.042, 9.766, 13.096], [7.688, 5.199, 21.462], [7.684, 3.761, 22.992], [0.751, 5.479, 19.327], [0.688, 5.201, 21.468], [9.426, 6.241, 18.862], [4.092, 0.098, 19.237], [6.173, 8.627, 17.825], [3.347, 4.567, 14.964], [1.003, 1.98, 16.164], [3.89, 9.348, 16.244], [6.875, 3.04, 18.16], [2.435, 1.364, 20.982], [2.437, 9.337, 21.181], [8.67, 3.086, 17.129], [0.755, 10.306, 19.249], [9.219, 5.114, 17.143], [0.686, 10.451, 21.468], [5.94, 1.361, 20.982], [5.767, 7.064, 18.943], [2.434, 6.615, 20.984], [7.651, 0.202, 19.316], [4.188, 5.2, 21.464], [8.52, 9.883, 16.568], [4.19, 6.566, 22.938], [8.682, 6.944, 14.781], [9.437, 9.335, 21.176], [4.189, 3.758, 22.99], [2.218, 0.638, 17.152], [5.939, 9.333, 21.175], [5.84, 1.226, 18.771], [9.092, 8.046, 18.226], [5.876, 0.523, 16.925], [0.687, 1.318, 22.943], [1.38, 3.136, 17.682], [7.247, 0.448, 15.293], [2.438, 2.613, 22.568], [5.19, 4.032, 15.638], [7.686, 9.01, 22.993], [0.685, 9.011, 22.993], [6.27, 9.067, 15.191], [9.732, 1.482, 17.539], [2.518, 6.224, 18.59], [2.437, 7.863, 22.569], [4.188, 9.008, 22.992], [0.688, 3.761, 22.995], [3.87, 7.796, 18.864], [7.688, 1.318, 22.942], [7.579, 2.448, 15.627], [4.187, 1.316, 22.937], [2.438, 4.085, 21.179], [9.437, 1.364, 20.985], [5.938, 7.862, 22.565], [9.437, 7.862, 22.565], [1.379, 5.25, 14.203], [5.425, 9.461, 16.653], [7.622, 5.7, 19.413], [2.434, 1.866, 18.902], [6.297, 6.531, 13.605], [7.036, 10.313, 11.93], [3.093, 9.627, 13.107], [3.13, 0.078, 11.693], [6.363, 3.345, 14.059], [9.934, 5.164, 15.05], [2.651, 2.706, 15.119], [7.578, 8.296, 10.379], [6.194, 6.05, 17.285], [10.028, 3.169, 15.509], [3.593, 0.726, 14.623], [4.906, 8.107, 13.677], [7.681, 7.904, 16.438], [1.017, 7.809, 13.515], [1.268, 0.455, 14.599]]}, "structure_after_r2SCAN": {"cell_angstrom": [10.5, 10.5, 28.0], "elements": "Si Si Si Si O Si O O O O O O O O Si O Si O O O O Si Si O Si O Si Si O Si O Si O O Si O O Si Si O Si O O O Si O Si O O O O O O O O Si O O O Si O O O O O O Si O O O Si O O O O Hf Hf Hf O O Hf O Hf O Hf O O Hf O O Hf Hf O O Hf Hf O O Hf Hf O O O O Hf O O Hf O Hf O O Hf O O O O O O O Hf O O O O Hf Hf O O O O O Hf Hf O O O O O O O O Hf Hf O Be O Yb O O O Be Yb Yb O O O O Yb Yb Yb O O", "tags": "1011010101001010100110011001000000101001000111001101111100101101010111101222222221111221111221211111112211122121212122121112112122111222121222221111111111111111111", "positions_angstrom": [[6.384, 9.274, 10.785], [0.029, 0.477, 5.996], [3.697, 2.902, 11.828], [1.524, 0.599, 9.673], [0.359, 4.674, 5.357], [9.279, 1.705, 10.07], [9.82, 3.483, 7.379], [8.75, 0.177, 9.581], [0.684, 6.24, 7.566], [5.251, 8.543, 11.621], [0.181, 1.954, 5.344], [3.672, 9.9, 7.648], [0.455, 4.993, 9.946], [10.15, 7.222, 5.368], [4.383, 4.093, 9.215], [7.643, 7.976, 5.446], [10.317, 6.11, 8.942], [6.54, 6.491, 7.244], [8.519, 3.264, 5.076], [5.756, 10.141, 9.551], [2.064, 6.121, 11.65], [5.299, 6.483, 8.255], [2.772, 0.63, 7.046], [2.192, 3.503, 11.54], [8.973, 7.861, 10.991], [7.267, 3.893, 7.298], [9.726, 9.904, 8.517], [8.606, 0.072, 12.239], [4.418, 3.445, 7.747], [9.18, 8.419, 5.872], [9.658, 9.838, 5.196], [4.358, 3.107, 6.177], [4.987, 6.878, 5.165], [2.139, 1.494, 8.275], [7.814, 6.195, 13.34], [1.559, 10.446, 6.204], [3.449, 6.496, 13.905], [0.732, 6.16, 5.936], [6.57, 6.749, 5.655], [4.865, 7.91, 8.958], [3.713, 6.039, 5.828], [9.44, 8.628, 7.491], [3.912, 6.239, 7.432], [4.58, 3.047, 10.446], [4.349, 9.474, 9.048], [2.968, 4.835, 9.469], [8.556, 4.02, 8.253], [9.779, 0.637, 7.44], [3.657, 1.38, 12.306], [4.398, 3.797, 13.012], [2.232, 6.563, 5.435], [9.566, 9.228, 11.803], [5.512, 5.276, 9.313], [8.657, 6.669, 12.017], [8.455, 2.996, 9.523], [1.895, 4.84, 10.655], [7.074, 5.351, 5.005], [8.817, 5.601, 8.576], [9.003, 1.538, 11.674], [9.993, 3.36, 5.767], [8.824, 0.096, 13.813], [1.476, 0.282, 11.404], [3.708, 4.437, 5.48], [0.724, 9.765, 9.11], [3.584, 1.677, 6.088], [8.134, 4.595, 13.566], [7.146, 3.866, 5.673], [0.348, 1.796, 9.828], [3.215, 10.148, 10.067], [10.084, 7.432, 9.896], [1.963, 6.46, 13.229], [5.812, 2.971, 5.443], [5.716, 1.185, 14.078], [0.774, 6.484, 22.661], [7.778, 6.484, 22.654], [4.277, 10.365, 21.183], [6.026, 2.53, 22.284], [7.777, 10.367, 21.185], [6.027, 4.0, 20.891], [9.529, 6.529, 20.698], [9.526, 2.53, 22.29], [3.34, 5.14, 16.731], [2.807, 9.294, 17.738], [4.476, 2.62, 18.308], [9.426, 10.054, 18.174], [6.028, 6.528, 20.698], [9.527, 4.001, 20.9], [5.341, 4.235, 17.442], [1.667, 7.664, 17.448], [4.47, 5.314, 19.035], [1.062, 9.684, 13.027], [7.777, 5.115, 21.181], [7.773, 3.678, 22.711], [0.828, 5.428, 19.072], [0.777, 5.117, 21.186], [9.498, 6.141, 18.599], [4.178, 0.043, 18.997], [6.22, 8.581, 17.637], [3.409, 4.498, 14.812], [1.041, 1.919, 15.957], [3.937, 9.247, 16.037], [6.968, 2.95, 17.92], [2.523, 1.281, 20.701], [2.526, 9.253, 20.9], [8.756, 2.986, 16.892], [0.895, 10.173, 18.919], [9.276, 5.017, 16.893], [0.775, 10.368, 21.187], [6.028, 1.278, 20.701], [5.796, 7.022, 18.714], [2.523, 6.532, 20.703], [7.732, 0.119, 19.058], [4.277, 5.116, 21.182], [8.533, 9.797, 16.385], [4.278, 6.482, 22.657], [8.67, 6.841, 14.593], [9.526, 9.252, 20.895], [4.278, 3.675, 22.709], [2.417, 0.637, 16.874], [6.028, 9.25, 20.894], [5.927, 1.17, 18.534], [9.154, 7.948, 17.997], [5.892, 0.449, 16.708], [0.776, 1.235, 22.662], [1.37, 3.062, 17.5], [7.266, 0.356, 15.108], [2.526, 2.529, 22.287], [5.259, 3.933, 15.473], [7.775, 8.926, 22.711], [0.774, 8.927, 22.712], [6.322, 8.982, 15.026], [9.799, 1.373, 17.296], [2.586, 6.182, 18.348], [2.525, 7.78, 22.288], [4.277, 8.924, 22.711], [0.777, 3.678, 22.714], [3.91, 7.756, 18.62], [7.777, 1.235, 22.66], [7.643, 2.338, 15.417], [4.276, 1.233, 22.656], [2.527, 4.002, 20.898], [9.526, 1.281, 20.704], [6.027, 7.778, 22.284], [9.526, 7.779, 22.284], [1.429, 5.155, 14.086], [5.464, 9.381, 16.468], [7.706, 5.584, 19.152], [2.555, 1.844, 18.646], [6.269, 6.492, 13.432], [7.089, 10.281, 11.854], [3.099, 9.558, 13.044], [3.136, 0.035, 11.67], [6.392, 3.22, 13.869], [9.935, 5.064, 14.799], [2.684, 2.664, 14.959], [7.599, 8.293, 10.263], [6.264, 6.021, 17.059], [10.071, 3.076, 15.27], [3.619, 0.65, 14.62], [4.89, 8.078, 13.592], [7.71, 7.8, 16.25], [1.012, 7.729, 13.452], [1.276, 0.37, 14.51]]}, "run_times": ["melt and quench of 2 cells with the learned potential PET-MAD, 64 runs (163 atoms): 3,358 to 9,322 s each on 4 vCPUs (AMD EPYC).", "r²SCAN relaxation in VASP, 128 runs (163 atoms): 1,114 to 22,033 s each on 16 vCPUs (AMD EPYC, Intel Xeon).", "HSE06 single point in VASP, 4 runs (163 atoms): 1,211 to 2,397 s each on 16 vCPUs (AMD EPYC, Intel Xeon)."]}